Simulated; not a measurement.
{"formula": "Au2RhIn", "space_group": "P4/mmm", "property": "Bader charges", "method": {"name": "r²SCAN, with Bader's analysis of the density", "program": "our DFT code", "known_error": "In our tests on over 100 crystals, our DFT code's and VASP's mean charges of an element differed by 0.01 e in the median, and by about 0.3 e at most, in perchlorates, where our DFT code's match a calculation with all the electrons."}, "notes": ["A Bader charge is not an oxidation state: in a salt it's usually smaller, and in an alloy it also counts how the atoms share the space.", "Our own script averages the atoms' charges, and gives any maximum of the density on a bond between two like atoms of a non-metal or metalloid to those atoms.", "Electrons between the atoms, as in an electride, count as an atom's unless the density has a maximum there.", "The values leave out spin–orbit coupling."], "caution": "The crystal's structure or ground state is in some doubt; see the notes after the results.", "values": {"mean_charges_e": {"Au": -0.35, "Rh": -0.22, "In": 0.92}, "mean_basin_volumes_Å3": {"Au": 18.4, "Rh": 16.8, "In": 14.5}}, "structure": {"cell": {"a": 3.985, "c": 4.285}, "sites": [["Au", "2e", 0, 0.5, 0.5], ["Rh", "1a", 0, 0, 0], ["In", "1c", 0.5, 0.5, 0]], "relaxed_in": "r²SCAN", "starting_structure": "a calculated one from the Alexandria database"}, "ground_state": {"method": "r²SCAN", "program": "our DFT code", "energy_above_hull_meV_per_atom": 17, "magnetic_order": "none"}, "notes_on_the_results": {"notes": ["The remaining notes are on the crystal's structure and ground state.", "The crystal's relaxation moved far from the starting structure.", "The crystal's relaxation began in space group P2/m with 4 atoms in the primitive cell, and ended within 0.03 Å of the higher symmetry of space group P4/mmm."]}, "run_times": {"this_property": ["Our DFT code, r²SCAN single point with Bader charges (4 atoms, 3,120 k-points): 31 s on 4 vCPUs (Intel Xeon)."]}}